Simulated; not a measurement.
{"formula": "Ca3Y3MgSe8", "space_group": "R-3m", "property": "orbital make-up of the electronic states", "method": {"name": "r²SCAN+rVV10, with Löwdin's projections of the states", "program": "our DFT code", "known_error": "In our tests on 61 crystals, our DFT code and VASP agreed within 0.05 eV on a centre and 1 point on a share nine times in ten, but another choice of orbitals often changes a share by 10 to 60% of itself, and typically moves a centre by 0.1 eV, or by 0.3 for an early metal's d and 0.7 for a metal's p."}, "notes": ["Our DFT code projects the states on free atoms' orbitals, made orthogonal by Löwdin's method, and our own script averages over energy, so counts and shares are approximate.", "A shell's centre is the mean energy of the middle 80% of its filled states, over all its element's atoms, and its marks are the means around their 10% and 90% points. Its count includes its share of the bonds, so a formally empty shell has one too.", "Energies are from the Fermi level, and states are counted down to −17 eV. A shell may have gaps between its marks, so its centre is a mean and needn't be a level. Weight in a distant band can pull a mark far out, and the centre too.", "Densities of states are of both spins, and are converged to about 5%, except beside narrow peaks and in dips. Those at the Fermi level are averaged over about 0.1 eV, so beside a steep edge they take in its tail.", "The rest of the states lies in shells that aren't named, such as most elements' outer s, or in no orbital, as between the atoms. Most metals' empty p shells aren't projected on, so their neighbours' counts and shares take in part of that weight.", "The empty d shell of Ca is projected on for the shares, and not for the counts.", "The d shells of Ca and Y are wide enough to take in part of the neighbours' states, so their weight in the filled states and at the Fermi level can be too high.", "These states are calculated without spin–orbit coupling, which would split Se 4p."], "values": {"filled_shells": {"Y 4d": {"electrons_per_atom": 1.9, "centre_eV": null, "lower_mark_eV": null, "upper_mark_eV": -1.2}, "Se 4p": {"electrons_per_atom": 5.0, "centre_eV": -4.06, "lower_mark_eV": -5.4, "upper_mark_eV": -2.7}}, "states_at_the_fermi_level_per_eV_per_atom": 0.2, "mean_states_per_eV_per_atom_in_ranges_from_the_fermi_level": {"−1.5 to 0 eV": 0.044, "−0.3 to 0 eV": 0.18, "0 to 0.3 eV": 0.24, "0 to 1.5 eV": 0.32}, "shares_at_the_fermi_level_percent": {"Y 4d": 63, "Ca 3d": 25, "Se 4p": 7, "the rest": 6}, "states_at_the_fermi_level_per_eV_per_atom_of_its_element": {"Ca 3d": 0.26, "Y 4d": 0.64, "Se 4p": 0.025}}, "structure": {"cell": {"a": 8.12, "c": 20.27}, "sites": [["Ca", "9d", 0.5, 0, 0.5], ["Y", "9e", 0.5, 0, 0], ["Mg", "3a", 0, 0, 0], ["Se", "6c", 0, 0, 0.2515], ["Se", "18h", 0.1629, 0.8371, 0.0785]], "relaxed_in": "r²SCAN+rVV10", "starting_structure": "a calculated one from the Alexandria database"}, "ground_state": {"method": "r²SCAN+rVV10", "program": "our DFT code", "energy_above_hull_meV_per_atom": 31, "magnetic_order": "none"}, "notes_on_the_results": {"notes": ["Part of Y 4d lies far down, among the s bands, which pull its lower mark down to −12.3 eV, and can pull its centre too, which comes out at −4.77 eV, so neither is given as a value.", "Within 1.5 eV of the Fermi level the density of states, per eV and atom and averaged over about 0.1 eV, is highest (0.66) at +1.45 eV. Unaveraged, it is under 0.002, as in a gap or a very light band, from about −2.19 to −0.54 eV.", "The remaining notes are on the crystal's structure and ground state.", "The ground state's Fermi level lies about 0.5 eV above a gap of about 1.6 eV, with 1 electron between them for every 15 atoms."]}, "run_times": {"this_property": ["Our DFT code, r²SCAN+rVV10 single point with density of states, 2 runs (15 atoms, 6×6×6 k-mesh, 10×10×10 k-mesh for the density of states): 67 to 68 s each on 16 vCPUs (Intel Xeon).", "Of these, the runs added for the analysis of the shells (methods run: r²SCAN+rVV10) used 18 vCPU-minutes.", "Of these, the runs added for the analysis of the Fermi level (methods run: r²SCAN+rVV10) used 18 vCPU-minutes.", "A calculation may also rest on runs that weren't added for it."]}}